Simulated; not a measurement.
{"material": "amorphous SiO₂/largely crystalline HfO₂ with an oxide layer of 50% Cs and 50% Te", "family": "dipole layers between amorphous silica and largely crystalline hafnia", "design": {"dopant": "Te", "codopant": "Cs", "share": 50}, "added_cations_1e14_per_cm2": {"Cs": 3.63, "Te": 3.63}, "method": "Learned potentials made this structure. NEP89 quenched the two films, and PET-MAD relaxed them, and then, with every mass set to 25 u, melted the middle of the stack at 5000 K, held it at 3200 K for 4.5 ps, cooled it to 1400 K in 9 ps and then to 100 K, and relaxed it. r²SCAN at 500 eV (PAW, Γ point, dipole correction) then relaxed it for up to 12 steps, towards 0.12 eV/Å. Atoms tagged 0 stayed where the potentials put them, and those tagged 2 moved as one body. The undoped stacks' and crystalline oxides' values were calculated beforehand in the DFT code, with the same PAW files. A threshold shift is the vacuum step of a blank, which is the same stack with a layer of HfO₂, less this stack's.", "check_against_measurements": "This method missed its check: for six elements, differences between mean shifts were 0.32 V off, where 0.25 was allowed and predicting no change gives 0.44. That supports a large change's direction, and not its size. The other quantities are unchecked. No measured shift was compared for Cs. No measured shift was compared for Te.", "limits": "There is no silicon channel, gate metal or fixed charge, and the layer was put at the interface by hand. The potentials have no explicit long-range electrostatics. PET-MAD's energies favour large dipoles more than r²SCAN's do, so it probably exaggerates differences between layers. The slab's free faces can set its gap. The melt's height is fixed by an assumed volume for each oxide, which the added thickness mostly repeats.", "note": "This is one small glass. Its step scatters from glass to glass by 0.6 to 1.2 V, depending on the layer, so only the mean of many is a prediction. A state's shares are as the DFT code divides it among the atoms, and another division would give other shares.", "zero_of_the_shifts": "The blank only adds HfO₂ to HfO₂, which should shift nothing, yet its vacuum step lies 0.26 ± 0.05 V from that of the stack with no layer, for an unknown cause. So the zero of these shifts is unsure by about that much, and those from the blank were mostly more negative than the measured ones.", "threshold_shift_of_all_cells_V": {"mean": -1.445, "standard_error": 0.093, "cells": 127, "mean_from_the_stack_with_no_layer": -1.183}, "r2SCAN": {"vacuum_step_hafnia_less_silica_eV": 0.153, "slab_gap_eV": 3.397, "highest_filled_state_shares": {"O": 0.83, "Si": 0.01, "Hf": 0.02, "Cs": 0.02, "Te": 0.13}, "lowest_empty_state_shares": {"O": 0.44, "Si": 0.0, "Hf": 0.09, "Cs": 0.02, "Te": 0.46}, "threshold_shift_V": -0.607, "largest_force_left_eV_per_angstrom": 0.195, "dopants": {"Cs": {"effective_coordination_number": 5.47, "oxygen_bond_angstrom": 3.075, "share_of_its_oxygens_on_Si": 0.54, "share_of_its_oxygens_on_Hf": 0.46}, "Te": {"effective_coordination_number": 3.41, "oxygen_bond_angstrom": 1.932, "share_of_its_oxygens_on_Si": 0.25, "share_of_its_oxygens_on_Hf": 0.62}}, "Si_O_Si_bridges": 45, "oxygens_on_one_Si": 6, "O_O_bonds": 0}, "structure_from_the_learned_potentials": {"cell_angstrom": [10.5, 10.5, 31.0], "elements": "O O Si Si Si O O O Si O O Si O O Si O Si O Si Si O O O O O Si O Si O O O O Si O Si Si O O Si O O O O Si O O O O O O Si O O Si O O O O O O Si O Si O Si Si O O O Si Si O O O O O O O Hf O O Hf O Hf O Hf Hf O Hf O Hf Hf O O Hf O O O Hf O O O O O O Hf O O Hf O O Hf O O Hf O Hf O Hf O Hf Hf Hf O Hf O Hf O O O Hf O O O O O O O O O Hf O O Hf Cs O O O O Te Te O Te O O Te O O Cs O Cs Cs", "tags": "111000111001100110111010000111100000001000100111101011110011111010111000221111211121221112211211222122211221112111112111122122111212121122111112111111111111111111", "positions_angstrom": [[4.093, 9.378, 10.727], [9.63, 0.765, 10.899], [0.98, 6.562, 11.239], [5.177, 0.056, 7.166], [10.236, 8.836, 7.552], [8.065, 0.122, 8.865], [3.158, 3.621, 12.445], [1.659, 0.473, 10.917], [6.396, 1.276, 12.944], [1.141, 4.42, 7.946], [4.697, 5.555, 5.986], [1.694, 3.55, 11.722], [7.895, 1.627, 13.334], [2.021, 5.082, 5.581], [1.091, 3.98, 6.379], [2.208, 7.549, 11.691], [5.124, 0.806, 15.598], [6.965, 6.523, 7.129], [9.076, 10.056, 9.98], [4.864, 4.958, 9.748], [1.07, 6.378, 9.637], [5.476, 10.496, 8.729], [8.189, 6.754, 9.57], [4.266, 1.364, 6.767], [8.49, 2.088, 7.136], [3.159, 6.142, 6.111], [2.283, 10.496, 5.796], [4.989, 0.192, 10.289], [1.106, 5.053, 11.876], [1.791, 2.939, 10.211], [5.34, 6.355, 10.418], [9.384, 10.019, 6.756], [2.674, 8.983, 6.309], [4.204, 9.258, 6.887], [2.622, 1.268, 6.779], [8.585, 3.684, 6.793], [8.774, 4.814, 7.973], [2.877, 6.382, 7.699], [2.392, 1.457, 9.871], [6.706, 0.15, 6.56], [2.934, 7.616, 5.428], [1.292, 8.655, 7.141], [0.395, 10.395, 13.129], [8.154, 0.487, 7.287], [1.854, 2.555, 6.201], [8.332, 8.998, 10.964], [3.251, 4.929, 9.713], [5.683, 0.364, 14.106], [5.281, 3.773, 10.748], [9.471, 7.399, 7.359], [4.78, 3.788, 12.286], [7.084, 4.106, 6.202], [7.31, 6.882, 12.08], [0.41, 0.9, 11.892], [6.089, 0.556, 11.45], [4.761, 7.723, 12.58], [10.009, 3.853, 5.946], [5.543, 4.683, 8.349], [3.093, 9.519, 13.226], [9.971, 7.059, 11.598], [8.471, 7.388, 11.029], [5.271, 5.245, 12.858], [3.474, 8.566, 11.993], [2.164, 1.002, 8.339], [5.712, 6.56, 11.989], [2.068, 5.464, 8.762], [0.716, 2.45, 12.446], [3.96, 1.452, 10.22], [5.471, 2.618, 13.059], [8.352, 6.4, 7.992], [6.032, 5.204, 6.876], [10.206, 9.215, 9.133], [9.346, 3.237, 23.928], [1.841, 10.098, 23.309], [7.652, 8.884, 22.063], [5.003, 5.651, 22.676], [2.206, 3.229, 19.735], [7.293, 3.546, 16.012], [3.283, 8.498, 23.758], [4.643, 3.653, 20.77], [2.736, 10.403, 19.966], [6.097, 7.305, 21.541], [9.925, 8.581, 25.572], [5.732, 3.684, 22.495], [1.871, 1.503, 25.234], [3.052, 1.461, 23.571], [6.416, 0.074, 18.557], [7.445, 2.296, 18.712], [5.998, 3.153, 17.553], [4.1, 3.28, 23.724], [8.658, 1.318, 23.723], [1.267, 10.02, 21.346], [10.489, 8.302, 21.173], [6.782, 4.654, 24.468], [5.945, 10.342, 22.584], [7.292, 4.968, 18.477], [9.737, 6.931, 23.687], [7.184, 7.644, 25.499], [5.908, 6.518, 24.547], [4.752, 6.666, 20.085], [9.852, 10.072, 23.433], [1.476, 3.453, 23.434], [1.952, 8.549, 25.388], [6.923, 1.87, 22.71], [4.931, 1.55, 18.767], [0.598, 6.824, 25.148], [1.695, 6.713, 23.449], [9.631, 1.894, 21.94], [3.469, 5.032, 19.628], [2.301, 4.99, 21.612], [1.864, 4.928, 25.457], [3.627, 1.834, 20.238], [7.482, 4.107, 21.593], [1.267, 9.104, 15.426], [8.742, 9.268, 20.397], [7.66, 7.186, 20.118], [8.691, 5.141, 23.689], [9.968, 3.888, 16.693], [0.76, 3.299, 21.358], [4.881, 2.356, 16.006], [0.787, 6.485, 21.508], [2.995, 5.074, 23.748], [0.483, 3.286, 25.128], [0.084, 5.789, 19.517], [8.354, 8.441, 24.094], [9.867, 1.321, 25.416], [3.734, 8.548, 19.739], [10.13, 4.944, 22.063], [4.566, 1.289, 21.92], [7.351, 10.234, 24.092], [9.31, 4.634, 18.357], [9.888, 5.112, 25.469], [7.978, 9.141, 18.514], [5.368, 8.289, 23.31], [7.394, 6.68, 23.062], [2.796, 8.471, 21.772], [3.913, 6.664, 24.809], [4.279, 10.422, 23.996], [7.407, 0.415, 20.504], [5.346, 9.151, 20.987], [8.129, 2.4, 20.669], [1.938, 1.582, 21.753], [4.596, 4.412, 18.116], [0.659, 10.171, 25.022], [8.635, 9.273, 14.753], [5.158, 9.098, 18.434], [9.28, 1.33, 15.858], [2.176, 6.951, 19.925], [10.249, 0.048, 20.14], [7.259, 6.994, 18.244], [2.007, 10.473, 14.5], [9.804, 3.255, 19.807], [1.244, 7.078, 18.193], [2.327, 5.588, 17.788], [6.336, 0.346, 16.6], [8.852, 2.934, 15.12], [3.709, 0.003, 15.736], [2.645, 8.388, 17.984], [4.327, 7.67, 15.762], [8.966, 6.655, 17.553], [2.452, 3.858, 15.547], [0.846, 0.967, 17.723]]}, "structure_after_r2SCAN": {"cell_angstrom": [10.5, 10.5, 31.0], "elements": "O O Si Si Si O O O Si O O Si O O Si O Si O Si Si O O O O O Si O Si O O O O Si O Si Si O O Si O O O O Si O O O O O O Si O O Si O O O O O O Si O Si O Si Si O O O Si Si O O O O O O O Hf O O Hf O Hf O Hf Hf O Hf O Hf Hf O O Hf O O O Hf O O O O O O Hf O O Hf O O Hf O O Hf O Hf O Hf O Hf Hf Hf O Hf O Hf O O O Hf O O O O O O O O O Hf O O Hf Cs O O O O Te Te O Te O O Te O O Cs O Cs Cs", "tags": "111000111001100110111010000111100000001000100111101011110011111010111000221111211121221112211211222122211221112111112111122122111212121122111112111111111111111111", "positions_angstrom": [[4.145, 9.107, 10.607], [9.568, 0.717, 10.947], [0.947, 6.426, 11.254], [5.177, 0.056, 7.166], [10.236, 8.836, 7.552], [8.065, 0.122, 8.865], [3.146, 3.559, 12.498], [1.55, 0.33, 10.833], [6.252, 0.948, 12.977], [1.141, 4.42, 7.946], [4.697, 5.555, 5.986], [1.687, 3.424, 11.768], [7.75, 1.277, 13.399], [2.021, 5.082, 5.581], [1.091, 3.98, 6.379], [2.227, 7.341, 11.683], [4.97, -0.182, 15.531], [6.965, 6.523, 7.129], [9.054, 10.023, 9.99], [4.844, 4.833, 9.762], [1.035, 6.323, 9.642], [5.476, 10.496, 8.729], [8.168, 6.712, 9.567], [4.266, 1.364, 6.767], [8.49, 2.088, 7.136], [3.159, 6.142, 6.111], [2.283, 10.496, 5.796], [4.954, 0.01, 10.284], [1.035, 4.906, 11.858], [1.824, 2.844, 10.255], [5.35, 6.194, 10.468], [9.384, 10.019, 6.756], [2.674, 8.983, 6.309], [4.204, 9.258, 6.887], [2.622, 1.268, 6.779], [8.585, 3.684, 6.793], [8.774, 4.814, 7.973], [2.877, 6.382, 7.699], [2.359, 1.348, 9.899], [6.706, 0.15, 6.56], [2.934, 7.616, 5.428], [1.292, 8.655, 7.141], [0.329, 10.17, 13.077], [8.154, 0.487, 7.287], [1.854, 2.555, 6.201], [8.32, 8.924, 10.941], [3.235, 4.872, 9.69], [5.604, -0.12, 14.014], [5.206, 3.6, 10.735], [9.471, 7.399, 7.359], [4.774, 3.583, 12.302], [7.084, 4.106, 6.202], [7.306, 6.787, 12.082], [0.388, 0.742, 11.908], [6.051, 0.328, 11.44], [4.721, 7.528, 12.614], [10.009, 3.853, 5.946], [5.543, 4.683, 8.349], [2.992, 9.533, 12.897], [9.947, 6.962, 11.607], [8.459, 7.317, 11.028], [5.374, 5.021, 12.867], [3.487, 8.373, 11.913], [2.164, 1.002, 8.339], [5.718, 6.391, 12.03], [2.068, 5.464, 8.762], [0.763, 2.271, 12.49], [3.902, 1.244, 10.317], [5.354, 2.327, 13.064], [8.352, 6.4, 7.992], [6.032, 5.204, 6.876], [10.206, 9.215, 9.133], [8.901, 1.871, 23.987], [1.395, 8.732, 23.368], [7.189, 7.556, 22.107], [4.561, 4.289, 22.73], [1.799, 1.866, 19.789], [7.069, 2.427, 16.185], [2.838, 7.132, 23.816], [4.208, 2.305, 20.853], [2.296, 9.07, 20.014], [5.637, 5.96, 21.603], [9.48, 7.215, 25.631], [5.296, 2.314, 22.565], [1.426, 0.137, 25.293], [2.607, 0.095, 23.63], [6.013, -1.212, 18.522], [7.143, 1.078, 18.774], [5.681, 1.987, 17.692], [3.655, 1.914, 23.782], [8.212, -0.048, 23.782], [0.811, 8.68, 21.402], [10.018, 6.958, 21.25], [6.336, 3.288, 24.527], [5.482, 8.976, 22.659], [6.792, 3.713, 18.609], [9.292, 5.565, 23.746], [6.738, 6.278, 25.558], [5.463, 5.152, 24.606], [4.298, 5.358, 20.132], [9.406, 8.707, 23.491], [1.03, 2.087, 23.493], [1.507, 7.183, 25.446], [6.495, 0.481, 22.72], [4.598, 0.282, 18.833], [0.152, 5.458, 25.206], [1.249, 5.347, 23.508], [9.214, 0.5, 22.017], [3.034, 3.71, 19.718], [1.851, 3.646, 21.658], [1.418, 3.562, 25.516], [3.227, 0.493, 20.281], [7.061, 2.736, 21.682], [1.218, 8.123, 14.824], [8.277, 7.92, 20.435], [7.187, 5.887, 20.159], [8.245, 3.775, 23.748], [9.733, 2.779, 16.903], [0.355, 1.952, 21.422], [4.595, 1.281, 16.099], [0.325, 5.151, 21.587], [2.549, 3.708, 23.807], [0.038, 1.92, 25.187], [-0.367, 4.459, 19.61], [7.908, 7.075, 24.153], [9.422, -0.045, 25.475], [3.293, 7.242, 19.779], [9.704, 3.59, 22.14], [4.127, -0.066, 21.979], [6.905, 8.868, 24.151], [8.84, 3.304, 18.512], [9.442, 3.746, 25.528], [7.538, 7.795, 18.514], [4.922, 6.923, 23.369], [6.948, 5.333, 23.115], [2.347, 7.132, 21.824], [3.468, 5.298, 24.868], [3.833, 9.056, 24.054], [6.966, -0.931, 20.453], [4.877, 7.802, 21.045], [7.725, 1.026, 20.762], [1.513, 0.23, 21.81], [4.176, 3.114, 18.233], [0.214, 8.805, 25.081], [8.498, 8.556, 14.565], [4.698, 7.875, 18.45], [9.192, 0.472, 15.641], [1.714, 5.653, 19.99], [9.806, -1.32, 20.163], [6.814, 5.696, 18.285], [1.882, 9.764, 14.454], [9.402, 1.908, 19.917], [0.806, 5.709, 18.262], [1.945, 4.277, 17.894], [6.072, -0.834, 16.545], [8.648, 2.142, 15.184], [3.637, -1.12, 15.461], [2.147, 7.074, 18.018], [3.821, 6.564, 15.741], [8.508, 5.306, 17.643], [2.179, 2.793, 15.588], [0.372, -0.3, 17.764]]}, "run_times": ["melt and quench of 2 cells with the learned potential PET-MAD, 64 runs (162 atoms): 2,031 to 5,428 s each on 4 vCPUs (AMD EPYC, Intel Xeon).", "r²SCAN relaxation, 127 runs (162 atoms): 138 to 1,164 s each on 16 vCPUs (AMD EPYC, Intel Xeon).", "HSE06 single point, 4 runs (162 atoms): 661 to 1,314 s each on 16 vCPUs (AMD EPYC, Intel Xeon)."]}